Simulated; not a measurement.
{"formula": "SrLaI4", "space_group": "C2/c", "property": "relaxed structure and formation energy", "method": {"name": "r²SCAN+rVV10", "program": "our DFT code", "known_error": "On compounds with a large volume per atom in our tests, it missed measured formation enthalpies by 0.06 eV per atom and volumes by 1.7% on average. Its competing phases and elements may have used one too. Put on one zero, their energies agreed within 0.13 meV per atom in nine of ten, but about one magnetic run in fifty ended in another state."}, "notes": ["A learned potential took the relaxation's first steps, and DFT finished it. No distortion of lower symmetry was looked for, except any that an order of spins or orbitals brings, so the crystal may be unstable against one.", "The values with spin–orbit coupling rest on a further run, with no atom moved. All the others leave it out. In our tests on six compounds, our DFT code and VASP differed by 0.01 eV per atom on average in the coupling's effect on the formation energy.", "The hull is built from a list of measured and predicted phases of these elements, in the same method. Most of those were relaxed by a learned potential and then loosely by DFT, which in a few left the potential's cell as it was.", "A label such as I1 counts that element's sites, in the structure's order.", "Our list of phases has no other structure of this formula, so none was compared."], "caution": "Some of these results are doubtful; see the notes after them.", "structure": {"cell": {"a": 10.236, "b": 14.862, "c": 7.437, "beta": 124.59}, "sites": [["Sr", "4e", 0, 0.1357, 0.25], ["La", "4e", 0, 0.5001, 0.25], ["I", "8f", 0.1234, 0.321, 0.5925], ["I", "8f", 0.1936, 0.0626, 0.7631]], "relaxed_in": "r²SCAN+rVV10", "before_relaxation": {"source": "a measured one from the Crystallography Open Database", "space_group": "C2/c", "cell": {"a": 10.241, "b": 14.852, "c": 7.423, "beta": 124.27}, "sites": [["Sr", "4e", 0, 0.1359, 0.25], ["La", "4e", 0, 0.5008, 0.25], ["I", "8f", 0.1218, 0.323, 0.5905], ["I", "8f", 0.1956, 0.0633, 0.7654]]}}, "values": {"formation_energy_eV_per_atom": -1.8, "energy_above_hull_meV_per_atom": 0, "cohesive_energy_eV_per_atom": 3.8, "band_gap_eV": 0.0, "states_at_fermi_level_per_eV_per_atom": 0.003, "unenhanced_sommerfeld_coefficient_mJ_per_K2_per_mol_of_atoms": 0.006, "density_g_per_cm3": 5.24, "volume_Å3_per_atom": 38.81, "magnetic_order": "none", "formation_energy_with_spin_orbit_eV_per_atom": -1.781, "band_gap_with_spin_orbit_eV": 0.0, "states_at_fermi_level_with_spin_orbit_per_eV_per_atom": 0.002, "dimensions_of_bonding": 3, "is_polar": false, "nearest_neighbours_Å": {"La–I": 3.3, "Sr–I": 3.33}, "neighbours": {"Sr": "8 I at 3.33 to 3.52 Å", "La": "8 I at 3.30 to 3.42 Å and 2 La at 3.72 Å [LaI₈ square antiprism]", "I1": "2 Sr at 3.39 and 3.47 Å and 2 La at 3.39 and 3.42 Å", "I2": "2 La at 3.30 and 3.33 Å and 2 Sr at 3.33 and 3.52 Å"}, "lowest_mixture_of_other_formulas": [{"formula": "LaI2", "space_group": "P6_3/mmc", "share_of_atoms": 0.5, "formation_energy_eV_per_atom": -1.654, "structure_is_by_analogy": true}, {"formula": "SrI2", "space_group": "Pnma", "share_of_atoms": 0.5, "formation_energy_eV_per_atom": -1.944, "structure_is_from": "the Materials Project"}], "energy_above_that_mixture_meV_per_atom": 0}, "measured": ["Measured at an unlisted temperature: a = 10.241 Å, b = 14.852 Å, c = 7.423 Å and β = 124.27° (Gerlitzki and Meyer, Zeitschrift für anorganische und allgemeine Chemie 628, 915, 2002; COD 1534521). The relaxed volume is 0.2% smaller. In the measured cell, the relaxed fractional coordinates put every atom within 0.04 Å of its measured place.", "Measured: volume 38.87 Å³/atom (diffraction)."], "notes_on_the_results": {"notes": ["The states at the Fermi level are averaged over about 0.1 eV. The mesh of k-points doesn't resolve so few, so they and the Sommerfeld coefficient are only rough.", "Through its 8 I, Sr shares faces with 2 La, edges with 4 Sr and 3 La, and corners with 4 La. Through its 8 I, La shares faces with 2 Sr and 2 La, edges with 3 Sr, and corners with 4 Sr.", "The formation energy is relative to fcc Sr (ferromagnetic in r²SCAN+rVV10, unlike the real metal; the moments lower that metal by about 8 meV per Sr atom), double hcp La and solid I₂.", "The LaI₂ in the mixture lies 9 meV per atom below a measured form, which is in space group I4/mmm (COD 1529708).", "The relaxed crystal is itself among the listed phases, one from the Materials Project, and the Materials Project or the COD lists a sample in its space group.", "No lower state came from starting with parallel spins.", "It has no gap, as the valence and conduction bands overlap, by at least 0.04 eV.", "With spin–orbit coupling it has no gap, as the valence and conduction bands overlap by at least 0.04 eV. Without it there is none, as they overlap by at least 0.04 eV. The two overlaps come from different k-points, so a change in them needn't all be the coupling's.", "Its bands, in r²SCAN+rVV10, touch or overlap only slightly, and that functional can close a real gap."]}, "run_times": {"relaxation_and_ground_state": ["Our DFT code, r²SCAN+rVV10 single point, 2 runs (12 atoms): 14 s (40 k-points, light settings) and 25 s (3×3×3 k-mesh, spin-polarised) on 4 vCPUs (AMD EPYC).", "Our DFT code, r²SCAN+rVV10 single point, 3 runs (12 atoms): from 10 s (40 k-points, spin-polarised, light settings) to 15 s (96 k-points) on 16 vCPUs (AMD EPYC), summing to 38 s.", "Our DFT code, r²SCAN+rVV10 relaxation, 2 runs (12 atoms): 19 s (40 k-points, 6 steps) and 25 s (245 k-points, 2 steps) on 16 vCPUs (AMD EPYC).", "Our DFT code, r²SCAN+rVV10 single point with band energies, 2 runs (12 atoms, 60 k-points): 12 s (bands at 10 k-points) and 26 s (bands at 99 k-points) on 16 vCPUs (AMD EPYC).", "Our DFT code, r²SCAN+rVV10 single point with density of states (12 atoms, 40 k-points, 320-point k-mesh for the density of states): 22 s on 16 vCPUs (AMD EPYC).", "Our DFT code, r²SCAN+rVV10+SOC single point with density of states (12 atoms, 40 k-points, 320-point k-mesh for the density of states): 87 s on 16 vCPUs (AMD EPYC).", "Our DFT code, r²SCAN+rVV10+SOC single point with band energies (12 atoms, 40 k-points, bands at 12 k-points): 38 s on 16 vCPUs (AMD EPYC).", "Together these used 74 vCPU-minutes."]}}